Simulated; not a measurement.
{"formula": "LiTlNd2Mo4O16", "space_group": "C2/c", "property": "point defect", "of": {"defect": "Zr on Nd's site"}, "method": {"name": "HSE06 supercell at one k-point, with the atoms held where r²SCAN left them after a search in PBEsol, and corrected for its size", "program": "VASP 6.6.1, with our DFT code for the band gap and the permittivities, and pydefect 0.10.1 for the correction"}, "notes": ["Charges from +1 to −1 were calculated, in a supercell of 144 atoms whose images lie 10.3 Å apart. There, at one mean-value k-point, away from Γ, VASP relaxed eleven defect structures with PBEsol, and then, with r²SCAN, the best at each charge that the defect held. A relaxation stops, often at its first step in the second functional, once it is predicted to gain under 4 meV more in the first or 8 meV in the second, and that gain is counted. One that runs out of steps may have up to 50 meV left. The size correction (after Kumagai and Oba) uses a static permittivity of 11.8 to 16.1 by axis.", "The remaining notes are on the crystal's structure and ground state.", "Nd is calculated as trivalent, with its 4f electrons held in the core, so their moment and levels are left out. Its PAW file is pslibrary's, regenerated with an added f projector that was set by agreement with VASP.", "The gap in r²SCAN is usually too narrow, but the 4f levels that are left out, above all Pr's and Tb's, can really lie inside a wide gap, and make the real one narrower still.", "The ground state's values with spin–orbit coupling are our DFT code's without it, plus the changes that VASP finds in r²SCAN, since our DFT code can't add it with our PAW files that hold 4f electrons in the core."], "caution": "Some of these results are doubtful; see the notes after them.", "structure": {"cell": {"a": 5.331, "b": 12.956, "c": 19.656, "beta": 93.43}, "sites": [["Li", "4e", 0, 0.1848, 0.25], ["Tl", "4e", 0, 0.4649, 0.25], ["Nd", "8f", -0.0001, 0.3536, 0.0337], ["Mo", "8f", 0.0127, 0.2474, 0.6495], ["Mo", "8f", 0.0168, 0.0621, 0.0929], ["O", "8f", 0.1024, 0.0936, 0.3298], ["O", "8f", 0.1263, 0.3635, 0.8296], ["O", "8f", 0.1509, 0.1658, 0.0431], ["O", "8f", 0.1704, 0.2611, 0.5694], ["O", "8f", 0.2222, 0.044, 0.6022], ["O", "8f", 0.231, 0.2119, 0.715], ["O", "8f", 0.235, 0.1561, 0.8651], ["O", "8f", 0.2452, 0.4802, 0.5401]], "relaxed_in": "r²SCAN", "starting_structure": "a calculated one from the Materials Project"}, "values": {"stable_charges": null, "transition_levels": null}, "ground_state": {"method": "r²SCAN", "program": "our DFT code", "energy_above_hull_meV_per_atom": 0, "magnetic_order_without_4f_moments": "none"}, "notes_on_the_results": {"notes": ["VASP then ran HSE06 on three of the defect's structures and on the perfect cell, with the atoms held. Those are the states that were stable in r²SCAN or might become so, with any other spin that lay lowest in PBEsol but that neither of the two could hold, and the hybrid hasn't tested any other charge. The valence-band top is the perfect cell's highest level, moved by r²SCAN's step from its k-point to the true top, and the gap of 3.8 eV is HSE06's by our DFT code. These values leave out spin–orbit coupling, which hardly changes the ground state's gap. The 4f electrons of Nd are held in the core, so any band edge, level or trapping that they would bring is left out.", "Its levels in HSE06 aren't settled, since not every run finished soundly.", "Counting from the valence-band top, the study from r²SCAN's energies, in the same gap, has (+1/0) at 2.98 eV; (0/−1) at 3.76 eV. Not all of that study's levels are settled.", "These further numbers aren't settled. By HSE06's own states, at +1 and 0, (+1/0) lies 0.97 eV below the conduction-band bottom."], "on_the_method": {"known_error": "Twenty donors' levels were 0.13 eV from measured ones on average, but the eight deeper than 0.1 eV were 0.3 off and the worst 1.2."}}, "run_times": {"this_property": ["Our DFT code, r²SCAN single point, 2 runs (48 atoms): 14 s (20 k-points) and 26 s (75 k-points) on 16 vCPUs (Intel Xeon).", "Our DFT code, HSE06 single point with band energies (48 atoms, 12 k-points, bands at 2 k-points): 4.5 min on 32 vCPUs (Intel Xeon).", "Our DFT code, r²SCAN single point with band energies (48 atoms, 45 k-points, bands at 4 k-points): 31 s on 16 vCPUs (Intel Xeon).", "Our DFT code, r²SCAN DFPT Γ-point phonons, permittivity and Born charges with their ground state (48 atoms, 20 k-points, 72-point k-mesh for the field's response in a reduced basis): 1.8 h on 16 vCPUs (Intel Xeon).", "pydefect, finite-size charge corrections, 11 runs: 2 to 3 s each on 4 vCPUs, summing to 28 s.", "Its runs, timed or not, include those on the perfect crystal, and the semilocal search for the defect's structures."]}}